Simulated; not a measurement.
{"formula": "Ce2O(CN2)2", "space_group": "C2/c", "property": "electric field gradients and quadrupole couplings", "method": {"name": "r²SCAN", "program": "dft", "known_error": "In our tests on 74 crystals, none a known magnet or with a U, 83 quadrupole couplings lay typically 10% from the measured ones, but small ones can be far off, and in four salts with nearly degenerate d orbitals Fe's Mössbauer splittings were mostly 1.6 to 3 times too large."}, "notes": ["The gradients are for atoms at rest. Vzz is the tensor's principal value of largest size. A coupling is the size of eQVzz/h, for the isotope's tabulated quadrupole moment Q (Stone, IAEA, INDC(NDS)-0833, 2021). A site's number counts its element's sites in the structure's order.", "Spin–orbit coupling is left out, which can move the gradients at and beside Ce. In our tests it moved some heavy elements' by next to nothing, and Bi's in Bi₂Se₃ by over half.", "The gradients are those of the magnetic state, whose order, uneven filling of the orbitals or slight distortion can give a site a gradient or an asymmetry that the structure's symmetry forbids. Where it makes a site's atoms differ, the largest is given. An NQR line leaves out the hyperfine field of that order, which would split it.", "The remaining notes are on the crystal's structure and ground state.", "r²SCAN leaves the 4f electron of trivalent Ce at the Fermi level, which can make an insulator a metal. A partly filled 4f shell has several states in r²SCAN, and a calculation can end in one that is up to 0.1 eV per atom above the lowest.", "r²SCAN can choose the wrong magnetic order, or give one to a crystal that really has none."], "caution": "Some of these results are doubtful; see the notes after them.", "structure": {"cell": {"a": 13.441, "b": 6.169, "c": 6.06, "beta": 104.9}, "sites": [["Ce", "8f", 0.1004, 0.2144, 0.0747], ["C", "8f", 0.1529, 0.274, 0.6106], ["O", "4e", 0, 0.97, 0.25], ["N", "8f", 0.0925, 0.3835, 0.4662], ["N", "8f", 0.2086, 0.1572, 0.754]], "relaxed_in": "r²SCAN", "starting_structure": "a guess, made by putting other elements into another crystal's structure, and relaxing or resizing it with learned potentials"}, "values": {"sites": {"Ce": {"Vzz_1e21_V_per_m2": null}, "C": {"Vzz_1e21_V_per_m2": -4.11, "asymmetry": 0.07}, "O": {"Vzz_1e21_V_per_m2": -0.97, "asymmetry": 0.34, "isotope": "17O", "quadrupole_coupling_size_MHz": 0.601, "highest_NQR_line_MHz": 0.176}, "N1": {"Vzz_1e21_V_per_m2": 1.37, "asymmetry": 0.13, "Vzz_axis": "towards a neighbouring C", "isotope": "14N", "quadrupole_coupling_size_MHz": 0.677, "highest_NQR_line_MHz": 0.53}, "N2": {"Vzz_1e21_V_per_m2": -0.93, "asymmetry": 0.46, "Vzz_axis": "at 72° to its shortest bond (to C)", "isotope": "14N", "quadrupole_coupling_size_MHz": 0.46, "highest_NQR_line_MHz": 0.398}}}, "ground_state": {"method": "r²SCAN", "program": "dft", "energy_above_hull_meV_per_atom": 7, "magnetic_order": "ferromagnetic", "kind_of_order_is_decided_in_this_method": false}, "notes_on_the_results": {"notes": ["In 10²¹ V/m², Vzz comes out as −10.3 (asymmetry 0.96) at Ce. That isn't given as a value, since the f shell may be partly filled, and this calculation can't be relied on for which of its orbitals are filled.", "By Löwdin's projections, N1's p orbital along the axis of Vzz holds 1.32 electrons, and the two across it 1.38 each on average; N2's p orbital along the axis of Vzz holds 1.38 electrons, and the two across it 1.34 each on average. These counts move charge from anions to cations, so they compare only between sites with like neighbours, and to about 0.03 electron. In our tests an imbalance of under 0.2 electron followed the gradient poorly.", "Where the asymmetry is near 1, Vzz's sign and axis say little.", "The remaining notes are on the crystal's structure and ground state.", "The magnetic order is undecided, since the lowest states are too close to rank with confidence.", "The gap depends on the order: in r²SCAN and on the same k-points, another state, with a net moment of 1.0 μB per formula unit, has a gap that is 0.06 eV wider.", "Beside the open 4f shell of trivalent Ce, the gap in r²SCAN usually opens at the 4f levels, and one of this size was typically a third of HSE06's in our tests."]}, "run_times": {"this_property": ["r²SCAN single point with electric field gradients (18 atoms, 144 k-points, spin-polarised): 4.2 min on 16 vCPUs (Intel Xeon).", "r²SCAN single point (18 atoms, 144 k-points, spin-polarised): 4.7 min on 16 vCPUs (Intel Xeon).", "Together these used 2.4 vCPU-hours."]}}